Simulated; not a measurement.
{"formula": "Mg5CdO6", "space_group": "C2/m", "property": "vacancy", "of": {"defect": "Cd vacancy", "charge": 0}, "method": {"name": "r²SCAN supercell, relaxed in a fixed cell", "program": "dft", "known_error": "In 25 pure metals the vacancy's energy was 0.3 eV from the measured one on average and up to 1.1 eV off, and five vacancies other than O's in compounds with a gap were 0.2 to 1.1 eV too low; no alloy or metallic compound was checked, and of magnetic compounds only two oxides, whose O vacancies were 0.3 and 0.9 eV too high."}, "notes": ["It is in a supercell of 96 atoms that repeats every 10.6 Å.", "In the compound the chemical potential of Cd is at most its element's, and wherever it is lower, the vacancy costs less by as much.", "Only the neutral defect was calculated, though in a crystal with a gap a charged one may cost less.", "The remaining notes are on the crystal's structure and ground state.", "The gap in r²SCAN is typically 20 to 30% too narrow, by our tests."], "caution": "Some of these results are doubtful; see the notes after them.", "structure": {"cell": {"a": 5.284, "b": 9.145, "c": 5.275, "beta": 109.63}, "sites": [["Mg", "2a", 0, 0, 0], ["Mg", "4g", 0, 0.3331, 0], ["Mg", "4h", 0, 0.1675, 0.5], ["Cd", "2d", 0, 0.5, 0.5], ["O", "4i", 0.2371, 0, 0.7657], ["O", "8j", 0.2373, 0.1761, 0.2434]], "relaxed_in": "r²SCAN", "starting_structure": "a calculated one from the Alexandria database"}, "values": {"formation_energy_with_its_atom_put_in_its_element_eV": 4.33, "the_same_with_no_atom_moved_eV": 5.61, "element_as": "hcp Cd (space group P6_3/mmc)", "change_of_net_moment_muB": null}, "ground_state": {"method": "r²SCAN", "program": "dft", "energy_above_hull_meV_per_atom": 55, "magnetic_order": "none"}, "notes_on_the_results": {"notes": ["Relaxing moves the nearest atoms: 6 O by 0.04 Å outwards.", "It has a moment of 1.51 μB. This cell's electrons don't divide between the spins in whole numbers, as a lone defect's would, so its moment is unsure. The crystal's gap in r²SCAN is 3.66 eV, and the vacancy leaves 2.0 holes in the valence band or near it. Electrons or holes crowd the band of so small a cell, and an estimate of that, 0.45 eV, has been taken off the energy. Even so, the vacancy's energy can lie 0.5 eV from a lone one's.", "Many real oxides, nitrides and halides trap a hole on one or two anions beside a cation's vacancy, and a functional without exact exchange tends to spread it. So such a vacancy's empty levels may lie much deeper in the gap, and nothing here shows that it is a shallow acceptor.", "A learned potential (PET-OMat) gave DFT its first guess, and found no other low minimum by pushing the atoms around this vacancy. Four further starting structures for DFT had a new bond between two of the vacancy's anions. Those gave no clearly lower form. Also relaxed: the same site from a starting structure with bonded anions, 1.93 eV higher (its largest move is O's 0.82 Å and its shortest new contact is O–O at 1.57 Å); the same site from a starting structure with bonded anions, 2.12 eV higher (its largest move is O's 0.84 Å and its shortest new contact is O–O at 1.57 Å); the same site from a starting structure with bonded anions, 2.32 eV higher (its largest move is O's 0.93 Å and its shortest new contact is O–O at 1.57 Å)."]}, "run_times": {"this_property": ["The learned potential PET-OMat, relaxations of a supercell with a vacancy (95 atoms, 1 defect position): 24 s on 16 vCPUs (AMD EPYC).", "r²SCAN relaxation in a fixed cell, 8 runs (6 k-points): from 18 s (95 atoms, spin-polarised, 2 steps) to 91 s (95 atoms, 10 steps) on 16 vCPUs, summing to 4.9 min.", "r²SCAN single point, 12 runs (95 atoms, spin-polarised): from 24 s to 72 s (both of those: 6 k-points) on 16 vCPUs, summing to 7.7 min.", "r²SCAN single point, 2 runs (12 atoms): 4 s (48 k-points) and 9 s (6×6×6 k-mesh) on 4 vCPUs (Intel Xeon).", "Together these used 3.5 vCPU-hours.", "Its runs, timed or not, include those on the perfect crystal, but not any shared ones behind its element's energy."]}}